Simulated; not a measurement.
{"formula": "CrUOSe2", "space_group": "C2/m", "property": "band gap", "method": {"name": "HSE06, without phonons or spin–orbit coupling", "program": "dft", "known_error": "In our tests HSE06 and r²SCAN disagreed on which magnets are half-metals, as on Co₂MnSi and Co₂FeSi, and we have no test of one spin's gap against measurement."}, "notes": ["HSE06 exaggerates a metal's splitting of the spins, and can make a half-metal of one that really has no such gap, or no moments.", "The calculation keeps the crystal's symmetry, so it could miss a gap that needs orbitals or charges to order, or atoms to pair.", "The remaining notes are on the crystal's structure and ground state.", "A partly filled 5f shell has several states in r²SCAN, and a calculation can end in one that is up to 0.1 eV per atom above the lowest, with another gap and another ranking of the magnetic orders.", "The ground state's moments on uranium are the spins alone, without the orbital moments that spin–orbit coupling brings. The real moments on uranium, and their order, may be quite different, or they may vanish.", "r²SCAN puts the filled 5f levels of uranium too high and the empty ones too low, which can close a gap, and then makes its magnetic order unreliable.", "Without a U, r²SCAN can turn an insulating sulfide or selenide with moments into a metal, as r²SCAN did GaV₄S₈ in our tests, though most such metals had no gap in HSE06 either.", "r²SCAN can give a metal moments that are too large, or that the real one lacks, and can choose the wrong order.", "r²SCAN puts the magnetic metals Cr, Fe and Co too low in energy beside many of their compounds, so this crystal's energy above the hull may be too high."], "values": {"band_gap_eV": 0.0, "gap_of_one_spin_eV": 1.31}, "structure": {"cell": {"a": 11.521, "b": 3.829, "c": 8.345, "beta": 91.51}, "sites": [["Cr", "2a", 0, 0, 0], ["Cr", "2d", 0, 0.5, 0.5], ["U", "4i", 0.2296, 0, 0.3019], ["O", "4i", 0.331, 0, 0.5589], ["Se", "4i", 0.0515, 0, 0.7035], ["Se", "4i", 0.3565, 0, 0.9624]], "relaxed_in": "r²SCAN", "starting_structure": "a guess, made by putting other elements into another crystal's structure, and relaxing or resizing it with learned potentials"}, "ground_state": {"method": "r²SCAN", "program": "dft", "energy_above_hull_meV_per_atom": 21, "band_gap_eV": 0.0, "band_gap_with_spin_orbit_eV": 0.0, "magnetic_order": "ferromagnetic"}, "notes_on_the_results": {"notes": ["It is a half-metal in HSE06: the minority spin has a gap of 1.31 eV, with the Fermi level about 0.7 eV above the gap's lower edge.", "In r²SCAN it is a half-metal too."]}, "run_times": {"this_property": ["HSE06 single point with band energies, unfinished (10 atoms, 96 k-points, bands at 13 k-points, spin-polarised): 5.0 h on 16 vCPUs (Intel Xeon).", "PBEsol+U single point, 7 runs (10 atoms, 12 k-points, spin-polarised): 12 s to 4.0 min each on 4 vCPUs (Intel Xeon), summing to 9.1 min.", "PBEsol+U search for the lowest filling of the orbitals (10 atoms, 12 k-points, spin-polarised, light settings): 4.5 min on 4 vCPUs (Intel Xeon).", "HSE06 single point with band energies (10 atoms, 96 k-points, bands at 13 k-points, spin-polarised): 82 min on 16 vCPUs (Intel Xeon).", "HSE06 single point with band energies, with its SCF unconverged, 4 runs (10 atoms, 96 k-points, bands at 13 k-points, spin-polarised): 2.4 to 11 min each on 16 vCPUs, summing to 23 min.", "Together these used 109 vCPU-hours."]}}